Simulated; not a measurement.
{"formula": "Fe5Rh2Pt5", "space_group": "C2/m", "property": "magnetocrystalline anisotropy and orbital moments", "method": {"name": "r²SCAN with spin–orbit coupling, in the projected form, by second variation, summed by tetrahedra, without the spins' canting", "program": "dft", "known_error": "On 20 ferromagnetic metals in our tests, given their measured structures and orders, it had the measured easy direction for 16 and the anisotropy constant within a factor of two for 10, but another order can reverse its sign. r²SCAN has no unique form for spins that can tilt. On 60 random magnets with small cells, in the DFT code but with smearing, older PAW data and coarser k-meshes, the spin–orbit part in its multicollinear form, which we trust less, differed from the projected form's by a median of 21%, and had the other sign for 6."}, "notes": ["The anisotropy field is 2K/M, the magnetic hardness is √(K/μ₀M²), and the bound on the energy product is for a coercivity as large as that field.", "With so heavy an element, second variation can be a third off a self-consistent result.", "The anisotropy is for 0 K, and includes the dipolar energy. We haven't tested the orbital moments against measurements.", "An element's sites are numbered as they come in the structure.", "The remaining notes are on the crystal's structure and ground state.", "r²SCAN puts the magnetic metals Cr, Fe and Co too low in energy beside many of their compounds, so one that has been made can seem unstable, most of all where that element is among its competing phases.", "r²SCAN can give a metal moments that are too large, or that the real one lacks, and can choose the wrong order."], "structure": {"cell": {"a": 13.701, "b": 2.739, "c": 10.21, "beta": 118.47}, "sites": [["Fe", "2a", 0, 0, 0], ["Fe", "4i", 0.1644, 0, 0.4897], ["Fe", "4i", 0.3014, 0, 0.2477], ["Rh", "4i", 0.0372, 0, 0.7465], ["Pt", "2d", 0, 0.5, 0.5], ["Pt", "4i", 0.338, 0, 0.9981], ["Pt", "4i", 0.3578, 0, 0.7418]], "relaxed_in": "r²SCAN", "starting_structure": "a calculated one from the Alexandria database"}, "values": {"anisotropy_constant_MJ_per_m3": 1.17, "anisotropy_energy_meV_per_magnetic_atom": 0.25, "easy_axis": "[0.98 0 1]", "hard_axis": "b", "direction_is_clear_of_the_k_point_error": true, "anisotropy_field_T": 2.3, "magnetic_hardness_parameter": 0.93, "bound_on_the_energy_product_kJ_per_m3": 337, "spin_magnetisation_T": 1.3, "orbital_moments_μB": {"spins along [0.98 0 1]": {"Fe1": 0.058, "Fe2": 0.077, "Fe3": 0.067, "Rh": 0.036, "Pt1": 0.069, "Pt2": 0.064, "Pt3": 0.081}, "spins along [1 0 −3]": {"Fe1": 0.098, "Fe2": 0.06, "Fe3": 0.083, "Rh": 0.035, "Pt1": 0.085, "Pt2": 0.069, "Pt3": 0.1}}}, "ground_state": {"method": "r²SCAN", "program": "dft", "energy_above_hull_meV_per_atom": 91, "magnetic_order": "ferromagnetic"}, "notes_on_the_results": {"notes": ["Spin–orbit coupling is added to the collinear state by second variation. In r²SCAN the spin moments within atomic spheres are Fe1 3.36, Fe2 3.22, Fe3 3.30, Rh 0.59, Pt1 0.39, Pt2 0.35, Pt3 0.41 μB. The magnetic atoms are taken to be those of Fe1, Fe2 and Fe3.", "The easiest direction is [0.98 0 1]. Spins along [1 0 −3] cost 0.246 meV per magnetic atom more, and along b, the hardest, 0.856. The barrier between the first two is K = 1.17 MJ/m³, to within about 0.12 from the k-points and how they are summed.", "In meV per magnetic atom, the energy along [1 0 −3] less that along [0.98 0 1] is made of +0.278 from spin–orbit coupling in second variation with smearing, −0.021 from removing the smearing and −0.012 from the dipolar fields between the atoms (without a sample's shape). Half the change in each element's spin–orbit energy is Fe −0.325, Rh +0.027, Pt +0.551. That splits what two elements cause together equally between them, and would add up to the first part if second order were exact.", "Orbital moments are means over a site's atoms, projected on orthogonalised (Löwdin) atomic orbitals, in second variation, and positive where parallel to the atom's spin.", "The dipolar part is summed over the spin density of the run without spin–orbit coupling. It leaves out each atom's field on itself, taking an atom to be all the points that lie nearest to it.", "In its projected form, r²SCAN sees the spin density only along the direction that is being tested, so a tilt of the spins away from that direction has no exchange field. Symmetry lets the spins cant when they lie along some of these directions. The projected form leaves out the energy of that canting, which can exceed the whole anisotropy, and reverse its sign.", "The finest k-mesh has 6,480 points. The directions' energies are summed on it by tetrahedra, which have no smearing but converge more slowly with the k-mesh. The density, the spin and orbital moments and the elements' shares have a Gaussian smearing of 0.1 eV. The PAW data and the cutoff, of 627 eV, are the defaults of the DFT code."]}, "run_times": {"this_property": ["r²SCAN single point (12 atoms, 240 k-points, spin-polarised): 34 s on 8 vCPUs (Intel Xeon).", "NumPy and SciPy, dipolar sum over the spin density: 4 s on 8 vCPUs (Intel Xeon).", "r²SCAN single point with force-theorem magnetic anisotropy, continued from the converged state, 2 runs (12 atoms, 240 k-points, spin-polarised): 5.8 min (1,920-point k-mesh for the non-self-consistent bands) and 14 min (6,480-point k-mesh for the non-self-consistent bands) on 8 vCPUs (Intel Xeon).", "Together these used 2.8 vCPU-hours."]}}